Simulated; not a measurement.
{"material": "amorphous Si₅₆B₄₄ oxide", "nominal_atomic_percent": {"B": 15.83, "O": 64.03, "Si": 20.14}, "how_its_cells_were_made": "The learned potential PET-MAD-S 1.6 cooled 6 melts of about 101 atoms (starting temperature 4300 to 4500 K) at 120 K/ps, with its pressure corrected to DFT's, to 45% of their starting temperature, and then to 300 K in a few ps. VASP, in r²SCAN+rVV10 without spin, then relaxed each glass's atoms and volume at 0 K. Springs kept the hot anions from pairing. So fast a quench leaves more disorder than a real glass has, and the composition may really crystallise or unmix.", "cell": "Number 3 of 6. One cell's values scatter about the glass's.", "atoms_in_the_cell": {"B": 16, "O": 66, "Si": 21}, "structure": {"method": "A learned potential's quench, last relaxed in r²SCAN+rVV10 by our DFT code.", "cubic_cell_side_angstrom": 11.266, "positions_angstrom": {"B": [[9.17, 7.96, 6.88], [0.86, 1.69, 9.78], [5.29, 4.46, 2.84], [2.94, 3.69, 3.38], [10.16, 2.59, 3.5], [7.22, 4.33, 8.87], [8.44, 0.23, 10.88], [10.9, 6.61, 3.8], [0.5, 10.99, 5.45], [10.58, 9.91, 7.39], [0.67, 10.36, 9.26], [7.32, 4.59, 1.24], [4.81, 0.99, 3.17], [4.94, 4.7, 10.15], [8.87, 4.78, 0.3], [9.23, 0.79, 2.07]], "O": [[2.01, 7.96, 0.19], [0.66, 9.15, 2.18], [8.58, 4.01, 1.45], [4.99, 10.59, 0.36], [2.1, 7.03, 8.89], [9.42, 2.43, 4.66], [3.22, 4.72, 8.06], [9.45, 1.89, 7.32], [6.09, 0.96, 2.64], [5.56, 5.44, 3.75], [9.95, 4.86, 10.8], [0.71, 4.08, 0.98], [4.84, 6.01, 10.53], [11.17, 2.55, 10.25], [1.11, 4.84, 9.77], [7.86, 7.66, 6.75], [10.45, 7.9, 3.93], [6.49, 10.58, 4.65], [2.4, 10.46, 0.75], [5.16, 3.03, 7.05], [10.13, 1.73, 2.45], [8.54, 0.1, 3.03], [4.6, 1.54, 9.09], [10.83, 9.72, 8.71], [10.1, 6.98, 7.1], [7.48, 10.53, 10.89], [3.95, 3.82, 10.47], [0.54, 0.38, 9.65], [7.49, 5.32, 7.98], [4.02, 9.8, 4.94], [9.8, 4.37, 6.54], [3.49, 1.51, 0.18], [0.89, 5.39, 7.21], [3.24, 8.69, 2.54], [6.73, 9.71, 2.1], [0.35, 2.59, 5.97], [8.78, 0.84, 9.7], [5.71, 6.31, 6.28], [1.6, 0.48, 5.18], [1.81, 9.64, 9.42], [0.15, 10.79, 6.75], [4.05, 8.43, 9.84], [2.76, 2.52, 6.6], [4.64, 1.12, 4.52], [1.65, 8.64, 4.58], [9.56, 9.26, 6.77], [8.16, 3.36, 9.1], [3.78, 4.74, 5.52], [6.12, 7.43, 8.68], [11.12, 5.87, 4.91], [2.08, 2.2, 9.41], [2.18, 4.75, 2.98], [3.75, 0.53, 2.47], [4.99, 0.2, 6.84], [11.02, 3.64, 3.42], [11.21, 6.09, 2.58], [7.64, 5.44, 0.15], [9.12, 0.6, 0.73], [6.98, 1.36, 7.89], [11.06, 10.43, 4.41], [6.21, 8.25, 11.22], [2.33, 2.66, 4.04], [6.14, 4.31, 1.77], [4.25, 3.58, 2.96], [3.86, 7.23, 4.65], [6.02, 4.19, 9.5]], "Si": [[4.74, 5.96, 5.06], [5.04, 11.01, 5.29], [5.34, 7.5, 10.08], [1.84, 5.49, 8.5], [3.73, 3.77, 6.82], [5.41, 1.53, 7.69], [0.63, 4.61, 2.49], [10.76, 5.66, 6.47], [6.36, 9.76, 0.52], [6.99, 10.94, 3.14], [8.37, 1.86, 8.53], [0.3, 9.06, 3.75], [1.76, 2.07, 5.42], [3.7, 0.12, 0.91], [2.45, 8.24, 9.9], [10.03, 2.82, 6.13], [6.79, 6.67, 7.43], [3.56, 2.3, 10.06], [2.08, 9.02, 1.42], [3.23, 8.62, 4.17], [0.12, 4.07, 10.76]]}}, "density": {"method": "The volume that VASP's r²SCAN+rVV10 gave after the learned potential's quench.", "known_error": "It was 4% from the measured density (root mean square) in 45 oxide glasses and dense films.", "g_per_cm3": 2.11}, "thermal_conductivity": {"method": "Calculated by the harmonic theory of Allen and Feldman, in r²SCAN+rVV10 without spin, by our plane-wave PAW DFT code. That relaxed the cell's atoms again at its volume, to 0.003 eV/Å, and found its force constants by perturbation theory, at 500 eV and Γ. They were interpolated to 4×4×4 wavevectors, with the long-ranged forces of the Born charges. A mode's diffusivity sums its couplings to the others by the heat flux, and we gave that sum's delta function a Gaussian's standard deviation of 1.7 meV, which is four spacings of the lower half of the modes. The modes have Bose–Einstein statistics, and the structure is frozen at every temperature. Anharmonicity, the long free paths of sound waves, any electrons' heat and a film's interfaces are left out.", "known_error": "It usually reads low, and it failed its check on films. For about 55 bulk oxide glasses at room temperature, it gave a median 0.8 of the measured value, and 0.65 to 1.1 for eight in ten. About a quarter of those were measured as diffusivities, which we multiplied by our own heat capacities. For 19 oxide and nitride films the median was 0.8 too, but that range was 0.5 to 1.6, and it predicted the changes between one laboratory's films no better than assuming none. In–Zn and In–Ga–Zn oxides read 0.45 to 0.75, and no oxide of Hf or Zr could be checked. Other temperatures are nearly unchecked, and the cold values can be much lower still, as Si₃N₄'s was at 100 K.", "at_300_k_w_per_m_k": 0.84, "along_x_y_and_z_at_300_k_w_per_m_k": [0.789, 0.857, 0.874], "by_temperature_w_per_m_k": {"100 K": 0.432, "150 K": 0.586, "200 K": 0.696, "250 K": 0.777, "300 K": 0.84, "400 K": 0.931, "500 K": 0.992, "600 K": 1.03}}, "dielectric_response": {"method": "Perturbation theory in r²SCAN+rVV10 by our DFT code, on a shifted 2×2×2 mesh, with the ions' part from the harmonic modes at Γ. One soft mode can dominate that part in a cell.", "known_error": "These weren't themselves checked against measurements. In 356 oxide cells both constants were a median 2% above those of a method in VASP, whose static constant erred by about 25% against measured oxides. That one was 1.6 to 1.8 times too high for five of nine films with much La or Zr, and only 0.4 to 0.6 of the four highest measured constants, those of Nb₂O₅, SrTa₂O₆, LaLuO₃ and a bismuth borate.", "electronic_dielectric_constant": 2.16, "static_dielectric_constant": 3.67, "mean_born_charges_e": {"B": 2.25, "O": -1.58, "Si": 3.26}}, "run_times": ["r²SCAN+rVV10 relaxation, perturbation theory with a field and Allen–Feldman sums in our DFT code (103 atoms): 393 s on 16 vCPUs (AMD EPYC)."]}